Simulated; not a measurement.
{"series": "N going under NbSi₂(10-12)", "what_changes": "the coverage", "about": "These values are gathered from the members' own records, and the series may have further members that aren't given here. A pair of members is compared in the methods that have both. The methods disagree on it if two put it in opposite orders, each by more than any stated margin, and it's otherwise too close to tell if one is within that margin. Signs are counted likewise. A percentage is null where the mean size is within the margin. Agreement between methods doesn't show that they're right.", "quantities": [{"quantity": "the shallow state's energy over that on the face, in eV", "methods_and_checks": ["Plane-wave PAW DFT in VASP 6.6.1, with its usual datasets at 450 eV. rev-vdW-DF2 made the structures, from the proposals of the learned potential PET-MAD. RPBE, BEEF-vdW and r²SCAN+rVV10 are single points on those, with all lengths scaled to each one's own lattice. The face is an ideal one, in a small cell with no other defect, and energies are electronic unless they say otherwise. The shallow zone is the first 2 to 3 Å under the face, and the deep one the next as many. The values are for one atom going under, while any others stay on the face. Our check against measurements, mostly quoted ones, had only lone atoms in pure metals, with no halogen and only two on a lattice site. It added the interstitials' zero-point energies. For the deepest H's energy against the enthalpy of solution in the bulk, in 14 cases (H), rev-vdW-DF2 was off by a mean 0.11 eV (24% of their mean size), and by 21% in the changes between them, which met our mark. The first figure is 42% in RPBE, 52% in BEEF-vdW and 23% in r²SCAN+rVV10. For the face's state against the deepest, beside the enthalpy of segregation, in 15 cases (C, S, Si and H), rev-vdW-DF2 was off by a mean 0.29 eV (23% of their mean size), and by 56% in the changes between them, which missed our mark. The first figure is 25% in RPBE, 25% in BEEF-vdW and 30% in r²SCAN+rVV10. Those on a lattice site were off by 0.70 eV (50%) and 0.75 eV (79%), against measurements that we had marked beforehand as weak. For the barriers against measured ones, most of which are of diffusion in the bulk and were set beside the inner hop's, in 15 cases (C, H, N and O), rev-vdW-DF2 was off by a mean 0.24 eV (18% of their mean size), and by 34% in the changes between them, which missed our mark. The first figure is 17% in RPBE, 19% in BEEF-vdW and 19% in r²SCAN+rVV10."], "members": [{"member": "1.0 on each nm²", "rev-vdW-DF2": 1.33, "RPBE": 1.44, "BEEF-vdW": 1.41, "r²SCAN+rVV10": 1.39}, {"member": "4.9 on each nm²", "rev-vdW-DF2": 0.52, "RPBE": 0.6, "BEEF-vdW": 0.58, "r²SCAN+rVV10": 0.64}, {"member": "9.8 on each nm²", "note": "The layer has rebuilt the face, with one of the film's atoms 1.3 Å off its clean site. The film's sites are counted from that form, and other such forms may be lower. The top before the deep state has a minimum on its inner side that lies 0.16 eV under that side's state, so the barrier from there is that much higher.", "rev-vdW-DF2": -0.43, "RPBE": -0.14, "BEEF-vdW": -0.11, "r²SCAN+rVV10": -0.17}], "agreement": {"margin": 0.05, "all methods": {"on_each_member's_sign": {"agree": 3, "disagree": 0}, "on_each_pair's_order": {"agree": 3, "disagree": 0}}, "RPBE against rev-vdW-DF2": {"on_each_member's_sign": {"agree": 3, "disagree": 0}, "on_each_pair's_order": {"agree": 3, "disagree": 0}, "mean_difference": 0.16, "mean_absolute_difference_as_percent_of_the_mean_size": 21.1, "mean_absolute_difference_in_changes_between_members_as_percent_of_their_mean_size": 11.9}, "BEEF-vdW against rev-vdW-DF2": {"on_each_member's_sign": {"agree": 3, "disagree": 0}, "on_each_pair's_order": {"agree": 3, "disagree": 0}, "mean_difference": 0.153, "mean_absolute_difference_as_percent_of_the_mean_size": 20.2, "mean_absolute_difference_in_changes_between_members_as_percent_of_their_mean_size": 14.8}, "r²SCAN+rVV10 against rev-vdW-DF2": {"on_each_member's_sign": {"agree": 3, "disagree": 0}, "on_each_pair's_order": {"agree": 3, "disagree": 0}, "mean_difference": 0.147, "mean_absolute_difference_as_percent_of_the_mean_size": 19.3, "mean_absolute_difference_in_changes_between_members_as_percent_of_their_mean_size": 11.4}}}, {"quantity": "the deep state's energy over that on the face, in eV", "methods_and_checks": ["Plane-wave PAW DFT in VASP 6.6.1, with its usual datasets at 450 eV. rev-vdW-DF2 made the structures, from the proposals of the learned potential PET-MAD. RPBE, BEEF-vdW and r²SCAN+rVV10 are single points on those, with all lengths scaled to each one's own lattice. The face is an ideal one, in a small cell with no other defect, and energies are electronic unless they say otherwise. The shallow zone is the first 2 to 3 Å under the face, and the deep one the next as many. The values are for one atom going under, while any others stay on the face. Our check against measurements, mostly quoted ones, had only lone atoms in pure metals, with no halogen and only two on a lattice site. It added the interstitials' zero-point energies. For the deepest H's energy against the enthalpy of solution in the bulk, in 14 cases (H), rev-vdW-DF2 was off by a mean 0.11 eV (24% of their mean size), and by 21% in the changes between them, which met our mark. The first figure is 42% in RPBE, 52% in BEEF-vdW and 23% in r²SCAN+rVV10. For the face's state against the deepest, beside the enthalpy of segregation, in 15 cases (C, S, Si and H), rev-vdW-DF2 was off by a mean 0.29 eV (23% of their mean size), and by 56% in the changes between them, which missed our mark. The first figure is 25% in RPBE, 25% in BEEF-vdW and 30% in r²SCAN+rVV10. Those on a lattice site were off by 0.70 eV (50%) and 0.75 eV (79%), against measurements that we had marked beforehand as weak. For the barriers against measured ones, most of which are of diffusion in the bulk and were set beside the inner hop's, in 15 cases (C, H, N and O), rev-vdW-DF2 was off by a mean 0.24 eV (18% of their mean size), and by 34% in the changes between them, which missed our mark. The first figure is 17% in RPBE, 19% in BEEF-vdW and 19% in r²SCAN+rVV10."], "members": [{"member": "1.0 on each nm²", "rev-vdW-DF2": 2.42, "RPBE": 2.55, "BEEF-vdW": 2.57, "r²SCAN+rVV10": 2.48}, {"member": "4.9 on each nm²", "rev-vdW-DF2": 1.54, "RPBE": 1.64, "BEEF-vdW": 1.67, "r²SCAN+rVV10": 1.63}, {"member": "9.8 on each nm²", "note": "The layer has rebuilt the face, with one of the film's atoms 1.3 Å off its clean site. The film's sites are counted from that form, and other such forms may be lower. The top before the deep state has a minimum on its inner side that lies 0.16 eV under that side's state, so the barrier from there is that much higher.", "rev-vdW-DF2": 0.82, "RPBE": 1.13, "BEEF-vdW": 1.14, "r²SCAN+rVV10": 1.11}], "agreement": {"margin": 0.05, "all methods": {"on_each_member's_sign": {"agree": 3, "disagree": 0}, "on_each_pair's_order": {"agree": 3, "disagree": 0}}, "RPBE against rev-vdW-DF2": {"on_each_member's_sign": {"agree": 3, "disagree": 0}, "on_each_pair's_order": {"agree": 3, "disagree": 0}, "mean_difference": 0.18, "mean_absolute_difference_as_percent_of_the_mean_size": 11.3, "mean_absolute_difference_in_changes_between_members_as_percent_of_their_mean_size": 13.1}, "BEEF-vdW against rev-vdW-DF2": {"on_each_member's_sign": {"agree": 3, "disagree": 0}, "on_each_pair's_order": {"agree": 3, "disagree": 0}, "mean_difference": 0.2, "mean_absolute_difference_as_percent_of_the_mean_size": 12.6, "mean_absolute_difference_in_changes_between_members_as_percent_of_their_mean_size": 11.9}, "r²SCAN+rVV10 against rev-vdW-DF2": {"on_each_member's_sign": {"agree": 3, "disagree": 0}, "on_each_pair's_order": {"agree": 3, "disagree": 0}, "mean_difference": 0.147, "mean_absolute_difference_as_percent_of_the_mean_size": 9.2, "mean_absolute_difference_in_changes_between_members_as_percent_of_their_mean_size": 14.4}}}, {"quantity": "the barrier from the face to the shallow state, in eV", "methods_and_checks": ["Plane-wave PAW DFT in VASP 6.6.1, with its usual datasets at 450 eV. rev-vdW-DF2 made the structures, from the proposals of the learned potential PET-MAD. RPBE, BEEF-vdW and r²SCAN+rVV10 are single points on those, with all lengths scaled to each one's own lattice. The face is an ideal one, in a small cell with no other defect, and energies are electronic unless they say otherwise. The shallow zone is the first 2 to 3 Å under the face, and the deep one the next as many. The values are for one atom going under, while any others stay on the face. Our check against measurements, mostly quoted ones, had only lone atoms in pure metals, with no halogen and only two on a lattice site. It added the interstitials' zero-point energies. For the deepest H's energy against the enthalpy of solution in the bulk, in 14 cases (H), rev-vdW-DF2 was off by a mean 0.11 eV (24% of their mean size), and by 21% in the changes between them, which met our mark. The first figure is 42% in RPBE, 52% in BEEF-vdW and 23% in r²SCAN+rVV10. For the face's state against the deepest, beside the enthalpy of segregation, in 15 cases (C, S, Si and H), rev-vdW-DF2 was off by a mean 0.29 eV (23% of their mean size), and by 56% in the changes between them, which missed our mark. The first figure is 25% in RPBE, 25% in BEEF-vdW and 30% in r²SCAN+rVV10. Those on a lattice site were off by 0.70 eV (50%) and 0.75 eV (79%), against measurements that we had marked beforehand as weak. For the barriers against measured ones, most of which are of diffusion in the bulk and were set beside the inner hop's, in 15 cases (C, H, N and O), rev-vdW-DF2 was off by a mean 0.24 eV (18% of their mean size), and by 34% in the changes between them, which missed our mark. The first figure is 17% in RPBE, 19% in BEEF-vdW and 19% in r²SCAN+rVV10."], "members": [{"member": "1.0 on each nm²", "rev-vdW-DF2": 1.88, "RPBE": 1.9, "BEEF-vdW": 1.89, "r²SCAN+rVV10": 2.0}, {"member": "4.9 on each nm²", "rev-vdW-DF2": 1.12, "RPBE": 1.09, "BEEF-vdW": 1.09, "r²SCAN+rVV10": 1.35}], "agreement": {"margin": 0.05, "all methods": {"on_each_member's_sign": {"agree": 2, "disagree": 0}, "on_each_pair's_order": {"agree": 1, "disagree": 0}}, "RPBE against rev-vdW-DF2": {"on_each_member's_sign": {"agree": 2, "disagree": 0}, "on_each_pair's_order": {"agree": 1, "disagree": 0}, "mean_difference": -0.005, "mean_absolute_difference_as_percent_of_the_mean_size": 1.7, "mean_absolute_difference_in_changes_between_members_as_percent_of_their_mean_size": 6.6}, "BEEF-vdW against rev-vdW-DF2": {"on_each_member's_sign": {"agree": 2, "disagree": 0}, "on_each_pair's_order": {"agree": 1, "disagree": 0}, "mean_difference": -0.01, "mean_absolute_difference_as_percent_of_the_mean_size": 1.3, "mean_absolute_difference_in_changes_between_members_as_percent_of_their_mean_size": 5.3}, "r²SCAN+rVV10 against rev-vdW-DF2": {"on_each_member's_sign": {"agree": 2, "disagree": 0}, "on_each_pair's_order": {"agree": 1, "disagree": 0}, "mean_difference": 0.175, "mean_absolute_difference_as_percent_of_the_mean_size": 11.7, "mean_absolute_difference_in_changes_between_members_as_percent_of_their_mean_size": 14.5}}}]}